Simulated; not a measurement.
{"formula": "HfMn2", "space_group": "P6_3/mmc", "property": "magnetic moments under pressure", "method": {"name": "r²SCAN, from cells of slightly less and more volume with the shape and atoms relaxed, at 0 K", "program": "dft", "known_error": "In our tests of r²SCAN on three strongly magnetic metals, the net moment's fall with pressure was within 12% of the measured one in two of them, but three times too small in YFe₂, and in 29 crystals whose d ln m/d ln V was 1 or more, another meta-GGA found no magnetic order in half, and typically differed by a factor of two in the rest."}, "notes": ["r²SCAN can give V, Cr or Mn moments that are too large, or that the real metal lacks, and may then make it far too soft. In one test, on ten metals in which a third or more of the atoms were of those elements and had at least 1 μB, three bulk moduli were 24 to 43% below the measured ones, and the rest within 18%.", "The values leave out spin–orbit coupling.", "The remaining notes are on the crystal's structure and ground state.", "A non-collinear magnetic order, of which none was calculated, may be lower.", "r²SCAN can give a metal moments that are too large, or that the real one lacks, and can choose the wrong order.", "r²SCAN's large moments on Mn made several metals' volumes over 5% too large in our tests."], "caution": "The crystal's structure or ground state is in some doubt; see the notes after the results.", "values": {"log_moment_slope_with_log_volume": 1.44, "hydrostatic_bulk_modulus_GPa": 93.8}, "structure": {"cell": {"a": 5.154, "c": 8.262}, "sites": [["Hf", "4f", "1/3", "2/3", 0.0681], ["Mn", "2a", 0, 0, 0], ["Mn", "6h", 0.8289, 0.6578, 0.25]], "relaxed_in": "r²SCAN", "starting_structure": "a measured one from the Crystallography Open Database"}, "ground_state": {"method": "r²SCAN", "program": "dft", "energy_above_hull_meV_per_atom": 0, "magnetic_order": "antiferromagnetic"}, "notes_on_the_results": {"notes": ["With 2% less and more volume (steps of 0.02 in ln V), and the shape and atoms relaxed, in the same magnetic order, the pressure changes by +1.94 and −1.81 GPa, which is a bulk modulus of 93.8 GPa. Each 1% of volume changes a by 0.33% and c by 0.33%.", "The integral of the spin density's size, which is 2.35 μB per atom, changes by −2.96% when squeezed and by +2.79% when stretched, so d ln m/d ln V is 1.44.", "The remaining notes are on the crystal's structure and ground state.", "Its volume ends 7% larger than in the measured structure from which it began, which is beyond the usual error.", "In its magnetic order, a distortion strains the crystal by up to 1.3% and shifts atoms by up to 0.06 Å, which is averaged out in the structure that is given."]}, "run_times": {"this_property": ["r²SCAN relaxation in a fixed cell, 6 runs (24 atoms, 224 k-points, spin-polarised): from 63 s (2 steps) to 4.8 min (5 steps) on 16 vCPUs, summing to 12 min."]}}